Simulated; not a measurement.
{"formula": "ScMnRu", "space_group": "Imma", "property": "magnetic moments under pressure", "method": {"name": "r²SCAN, from cells of slightly less and more volume with the shape and atoms relaxed, at 0 K", "program": "dft", "known_error": "In our tests of r²SCAN on three strongly magnetic metals, the net moment's fall with pressure was within 12% of the measured one in two of them, but three times too small in YFe₂, and in 29 crystals whose d ln m/d ln V was 1 or more, another meta-GGA found no magnetic order in half, and typically differed by a factor of two in the rest."}, "notes": ["r²SCAN can give V, Cr or Mn moments that are too large, or that the real metal lacks, and may then make it far too soft. In one test, on ten metals in which a third or more of the atoms were of those elements and had at least 1 μB, three bulk moduli were 24 to 43% below the measured ones, and the rest within 18%.", "The remaining notes are on the crystal's structure and ground state.", "r²SCAN can give a metal moments that are too large, or that the real one lacks, and can choose the wrong order.", "r²SCAN's large moments on Mn made several metals' volumes over 5% too large in our tests."], "structure": {"cell": {"a": 5.005, "b": 5.245, "c": 7.39}, "sites": [["Sc", "4e", 0, 0.25, 0.6262], ["Mn", "4c", 0.25, 0.25, 0.25], ["Ru", "4a", 0, 0, 0]], "relaxed_in": "r²SCAN", "starting_structure": "a calculated one from the Alexandria database"}, "values": {"log_moment_slope_with_log_volume": 1.02, "hydrostatic_bulk_modulus_GPa": 131}, "ground_state": {"method": "r²SCAN", "program": "dft", "energy_above_hull_meV_per_atom": 6, "magnetic_order": "antiferromagnetic"}, "notes_on_the_results": {"notes": ["With 2% less and more volume (steps of 0.02 in ln V), and the shape and atoms relaxed, in the same magnetic order, the pressure changes by +2.72 and −2.51 GPa, which is a bulk modulus of 131 GPa. Each 1% of volume changes a by 0.46%, b by 0.24% and c by 0.30%.", "The integral of the spin density's size, which is 1.34 μB per atom, changes by −2.08% when squeezed and by +1.99% when stretched, so d ln m/d ln V is 1.02."]}, "run_times": {"this_property": ["r²SCAN relaxation in a fixed cell, 6 runs (6 atoms, 10×10×10 k-mesh, spin-polarised): from 23 s (1 step) to 62 s (3 steps) on 16 vCPUs (Intel Xeon), summing to 4.1 min."]}}